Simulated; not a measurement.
{"formula": "Mg13Ir3", "space_group": "R-3c", "property": "surface energy and work function", "of": {"face": "(1 1 -2 0)", "terminations": ["2 Mg, with Ir at 0.20 Å, 2 Mg at 0.39 Å and Mg at 0.85 Å beneath it as cut", "4 Mg, with 2 Mg at 1.05 Å beneath it as cut"]}, "method": {"name": "r²SCAN on a slab", "program": "dft", "known_error": "In our r²SCAN tests, work functions were 0.2 eV too low on average and up to 0.7 (37 faces of 16 crystals), and five elements' mean surface energies within 21% of measurement; compounds' are untested."}, "notes": ["The surface stress is rough: in our test on one face of a metal, it went from 0.8 to 1.9 N/m with the mesh and the thickness.", "The cut breaks 30.8 Mg–Mg (2.98 to 3.19 Å) and 10.3 Mg–Ir (2.71 to 2.74 Å) bonds per nm², for the two new faces together.", "The slab's two sides differ, so its energy and stress are their means, and any pair of numbers is in the order of the terminations.", "The slab is bare and stoichiometric. A learned potential (PET-OMat) chose its cut and starting positions, from which r²SCAN relaxed it, with its middle held. A reconstruction may have been missed, and no other thickness was tried.", "The values leave out spin–orbit coupling."], "structure": {"cell": {"a": 15.983, "c": 8.436}, "sites": [["Mg", "6a", 0, 0, 0.25], ["Mg", "18d", 0.5, 0, 0], ["Mg", "18e", 0.3686, 0, 0.25], ["Mg", "36f", 0.0318, 0.1757, 0.0789], ["Ir", "18e", 0.8279, 0, 0.25]], "relaxed_in": "r²SCAN", "starting_structure": "a measured one from the Crystallography Open Database", "slab": {"atoms": 64, "thickness_A": 16.0, "surface_cell": {"a": 8.44, "b": 9.65, "gamma": 73.1}}}, "values": {"mean_surface_energy_J_per_m2": 1.06, "work_function_eV": [3.49, 3.46], "mean_tensile_surface_stress_averaged_over_directions_N_per_m": 1.3, "outer_atoms_move_out_from_slab_middle_A": [{"Mg": 0.11}, {"Mg": {"least": -0.12, "greatest": 0.01}}]}, "ground_state": {"method": "r²SCAN", "program": "dft", "energy_above_hull_meV_per_atom": 20, "magnetic_order": "none"}, "notes_on_the_results": {"notes": ["Another cut of this face gives 1.0 J/m²."]}, "run_times": {"this_property": ["The learned potential PET-OMat, first guess at the structure, which DFT may not use (32 atoms): 10 s on 4 vCPUs (AMD EPYC).", "The learned potential PET-OMat, screening and relaxations of candidate slabs, 4 runs: from 82 s (at most 112 atoms, 1 face) to 6.5 min (at most 112 atoms, 7 faces) on 16 vCPUs (AMD EPYC), summing to 15 min.", "r²SCAN relaxation in a fixed cell, 6 runs (cell with vacuum): from 2.0 min (64 atoms, 16 k-points, 4 steps) to 5.4 min (96 atoms, 12 k-points, 10 steps) on 16 vCPUs (AMD EPYC), summing to 19 min.", "r²SCAN single point, 9 runs: from 54 s (32 atoms, 324 k-points) to 3.4 min (32 atoms, 408 k-points) on 16 vCPUs (AMD EPYC), summing to 19 min.", "Together these used 14 vCPU-hours.", "These runs were for 6 cuts of its faces together."]}}